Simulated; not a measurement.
{"formula": "PuSb", "space_group": "P4/mmm", "property": "orbital make-up of the electronic states", "method": {"name": "r²SCAN+rVV10, with Löwdin's projections of the states", "program": "our DFT code", "known_error": "In our tests on 61 crystals, our DFT code and VASP agreed within 0.05 eV on a centre and 1 point on a share nine times in ten, but another choice of orbitals often changes a share by 10 to 60% of itself, and typically moves a centre by 0.1 eV, or by 0.3 for an early metal's d and 0.7 for a metal's p."}, "notes": ["Our DFT code projects the states on free atoms' orbitals, made orthogonal by Löwdin's method, and our own script averages over energy, so counts and shares are approximate.", "A shell's centre is the mean energy of the middle 80% of its filled states, over all its element's atoms, and its marks are the means around their 10% and 90% points. Its count includes its share of the bonds, so a formally empty shell has one too.", "Energies are from the Fermi level, and states are counted down to −12 eV, or −17 for Pu 6d, Sb 5s and Sb 5p. A shell may have gaps between its marks, so its centre is a mean and needn't be a level. Weight in a distant band can pull a mark far out, and the centre too.", "In reality the 5f states of Pu are much changed by spin–orbit coupling and by correlation, which are left out, so their figures are only a rough guide.", "Densities of states are of both spins, and are converged to about 5%, except beside narrow peaks and in dips. Those at the Fermi level are averaged over about 0.1 eV, so beside a steep edge they take in its tail.", "The rest of the states lies in shells that aren't named, such as most elements' outer s, or in no orbital, as between the atoms. Most metals' empty p shells aren't projected on, so their neighbours' counts and shares take in part of that weight.", "The d shell of Pu is wide enough to take in part of the neighbours' states, so its weight in the filled states and at the Fermi level can be too high.", "These states are calculated without spin–orbit coupling, which would split Sb 5p.", "The remaining notes are on the crystal's structure and ground state.", "A partly filled 5f shell has several states in r²SCAN, and a calculation can end in one that is up to 0.1 eV per atom above the lowest, with another gap and another ranking of the magnetic orders. In our tests, r²SCAN's volumes for metals with moments on plutonium ran from 6% too small to 10% too large. An order of the 5f electrons can distort a crystal far more here than it really does: in our tests it strained a cubic one by 3.5%.", "The ground state's moments on plutonium are the spins alone, without the orbital moments that spin–orbit coupling brings. The real moments on plutonium, and their order, may be quite different, and in many such metals they vanish.", "DFT can miss strong correlation in the 5f bands of plutonium, so the real states at the Fermi level may be quite different.", "r²SCAN+rVV10 can give a metal moments that are too large, or that the real one lacks, and can choose the wrong order."], "caution": "The crystal's structure or ground state is in some doubt; see the notes after the results.", "values": {"filled_shells": {"Pu 6d": {"electrons_per_atom": 2.3, "centre_eV": null, "lower_mark_eV": null, "upper_mark_eV": -0.5}, "Pu 5f": {"electrons_per_atom": 5.4, "centre_eV": -1.06, "lower_mark_eV": -1.9, "upper_mark_eV": -0.5}, "Sb 5s": {"electrons_per_atom": 1.4, "centre_eV": -9.22, "lower_mark_eV": -10.0, "upper_mark_eV": -6.4}, "Sb 5p": {"electrons_per_atom": 3.3, "centre_eV": -2.43, "lower_mark_eV": -4.2, "upper_mark_eV": -0.7}}, "states_at_the_fermi_level_per_eV_per_atom": 0.78, "mean_states_per_eV_per_atom_in_ranges_from_the_fermi_level": {"−1.5 to 0 eV": 1.91, "−0.3 to 0 eV": 0.56, "0 to 0.3 eV": 1.76, "0 to 1.5 eV": 1.15}, "shares_at_the_fermi_level_percent": {"Pu 5f": 66, "Pu 6d": 23, "Sb 5p": 8, "the rest": 3}, "states_at_the_fermi_level_per_eV_per_atom_of_its_element": {"Pu 6d": 0.36, "Pu 5f": 1.04, "Sb 5s": 0.002, "Sb 5p": 0.13}}, "structure": {"cell": {"a": 3.708, "c": 3.941}, "sites": [["Pu", "1a", 0, 0, 0], ["Sb", "1d", 0.5, 0.5, 0.5]], "relaxed_in": "r²SCAN+rVV10", "starting_structure": "a calculated one from the Materials Project"}, "ground_state": {"method": "r²SCAN+rVV10", "program": "our DFT code", "energy_above_hull_meV_per_atom": 95, "magnetic_order": "antiferromagnetic"}, "notes_on_the_results": {"notes": ["Part of Pu 6d lies far down, among the s bands, which pull its lower mark down to −9.2 eV, and can pull its centre too, which comes out at −3.21 eV, so neither is given as a value.", "Within 1.5 eV of the Fermi level the density of states, per eV and atom and averaged over about 0.1 eV, is highest (3.57) at −0.75 eV. It stays above half of that from −0.97 to −0.43 eV. Within 1.5 eV of the Fermi level it is lowest (0.55) at −0.15 eV.", "The remaining notes are on the crystal's structure and ground state.", "The crystal's relaxation began in space group Pm-3m with 2 atoms in the primitive cell, and didn't keep that symmetry.", "The crystal lies 95 meV per atom above another structure of this formula, a measured one (COD 1537951) in space group Fm-3m.", "Spin–orbit coupling takes the ground state's density of states at the Fermi level from 0.78 to 1.49 per eV per atom. So large a change may come from a sharp peak, and is then unreliable."]}, "run_times": {"this_property": ["Our DFT code, r²SCAN+rVV10 single point with density of states (4 atoms, 500 k-points, 2,916-point k-mesh for the density of states, spin-polarised): 17 s on 16 vCPUs (AMD EPYC)."]}}